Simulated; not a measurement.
{"formula": "CrCmTeO6", "space_group": "P-31c", "property": "electric field gradients and quadrupole couplings", "method": {"name": "r²SCAN+U (U = 1 eV on Cr)", "program": "dft", "known_error": "In our tests on 74 crystals, none a known magnet or with a U, 83 quadrupole couplings lay typically 10% from the measured ones, but small ones can be far off, and in four salts with nearly degenerate d orbitals Fe's Mössbauer splittings were mostly 1.6 to 3 times too large."}, "notes": ["The gradients are for atoms at rest. Vzz is the tensor's principal value of largest size. A coupling is the size of eQVzz/h, for the isotope's tabulated quadrupole moment Q (Stone, IAEA, INDC(NDS)-0833, 2021).", "Spin–orbit coupling is left out, which can move the gradients at and beside Cm and Te. In our tests it moved some heavy elements' by next to nothing, and Bi's in Bi₂Se₃ by over half.", "The gradients are those of the magnetic state, whose order, uneven filling of the orbitals or slight distortion can give a site a gradient or an asymmetry that the structure's symmetry forbids. Where it makes a site's atoms differ, the largest is given. An NQR line leaves out the hyperfine field of that order, which would split it.", "The remaining notes are on the crystal's structure and ground state.", "Nearly all the compounds of Cm from which the hull is built are copies of like elements' compounds, so a missing competing phase is likelier than usual.", "In our tests on oxides, the gap in r²SCAN with a U missed measured ones by 0.5 eV on average, and was about as often too wide as too narrow.", "r²SCAN+U can choose the wrong magnetic order, or give one to a crystal that really has none."], "caution": "The crystal's structure or ground state is in some doubt; see the notes after the results.", "structure": {"cell": {"a": 5.157, "c": 10.093}, "sites": [["Cr", "2c", "1/3", "2/3", 0.25], ["Cm", "2b", 0, 0, 0], ["Te", "2d", "2/3", "1/3", 0.25], ["O", "12i", 0.0089, 0.3717, 0.6434]], "relaxed_in": "r²SCAN+U (U = 1 eV on Cr)", "starting_structure": "a guess, made by putting other elements into another crystal's structure, with its cell estimated from like compounds, by learned potentials and a fit to DFT's volumes"}, "values": {"sites": {"Cr": {"Vzz_1e21_V_per_m2": 0.98, "asymmetry": 0.0, "isotope": "53Cr", "quadrupole_coupling_size_MHz": 3.56, "highest_NQR_line_MHz": 1.78}, "Cm": {"Vzz_1e21_V_per_m2": null}, "Te": {"Vzz_1e21_V_per_m2": 3.01, "asymmetry": 0.0}, "O": {"Vzz_1e21_V_per_m2": 9.63, "asymmetry": 0.66, "Vzz_axis": "towards a neighbouring Te", "isotope": "17O", "quadrupole_coupling_size_MHz": 5.96, "highest_NQR_line_MHz": 1.67}}}, "ground_state": {"method": "r²SCAN+U", "program": "dft", "energy_above_hull_meV_per_atom": 0, "magnetic_order": "ferrimagnetic", "kind_of_order_is_decided_in_this_method": false}, "notes_on_the_results": {"notes": ["In 10²¹ V/m², Vzz comes out as −22.2 (asymmetry 0.00) at Cm. That isn't given as a value, since the f shell may be partly filled, and this calculation can't be relied on for which of its orbitals are filled.", "By Löwdin's projections, O's p orbital along the axis of Vzz holds 1.52 electrons, and the two across it 1.76 each on average. These counts move charge from anions to cations, so they compare only between sites with like neighbours, and to about 0.03 electron. In our tests such counts followed large changes of a gradient, but not always those of about 10%.", "The remaining notes are on the crystal's structure and ground state.", "The magnetic order is undecided, since the lowest states are too close to rank with confidence.", "The gap depends on the order: in r²SCAN+U and on the same k-points, another state, with opposed spins and no net moment, has a gap that is 0.13 eV wider."]}, "run_times": {"this_property": ["r²SCAN+U single point with electric field gradients (18 atoms, 256 k-points, spin-polarised): 31 s on 16 vCPUs (Intel Xeon).", "r²SCAN+U single point (18 atoms, 256 k-points, spin-polarised): 29 s on 16 vCPUs (Intel Xeon).", "Together these used 16 vCPU-minutes."]}}